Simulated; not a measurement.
{"formula": "FeScO3", "space_group": "Pnma", "property": "altermagnetism and spin splitting", "method": {"name": "r²SCAN+U (U = 2.5 eV on Fe)", "program": "dft", "known_error": "Its classing of a given order agreed with a second analysis for all 137 antiferromagnets in our tests, and r²SCAN overstated the largest splitting by 40% in the one metal that we set against photoemission (Yang et al., arXiv:2405.12575)."}, "notes": ["The remaining notes are on the crystal's structure and ground state.", "Another structure of this formula, one from the Materials Project in space group P6_3cm, lies 26 meV per atom below the crystal.", "In our tests on oxides, the gap in r²SCAN with a U missed measured ones by 0.5 eV on average, and was about as often too wide as too narrow.", "r²SCAN+U can choose the wrong magnetic order, or give one to a crystal that really has none."], "structure": {"cell": {"a": 5.382, "b": 7.591, "c": 5.047}, "sites": [["Fe", "4a", 0, 0, 0], ["Sc", "4c", 0.0694, 0.25, 0.4735], ["O", "4c", 0.4345, 0.25, 0.6452], ["O", "8d", 0.1911, 0.5746, 0.687]], "relaxed_in": "r²SCAN+U (U = 2.5 eV on Fe)", "starting_structure": "a calculated one from the Materials Project"}, "values": {"is_altermagnet": true, "largest_spin_moment_within_a_sphere_μB": 3.91, "wave_type": "d", "mean_splitting_in_the_top_1_eV_of_filled_states_eV": 0.031, "mean_splitting_in_the_bottom_1_eV_of_empty_states_eV": 0.008, "largest_splitting_in_those_filled_states_eV": 0.212, "is_clearly_below_other_sorts_of_order": true, "best_other_order_less_best_altermagnet_meV_per_magnetic_atom": 20}, "measured": ["Measured on ScFeO3 (R3c): ordered moment 3.71 μB (for Fe, roughly, at 5 K).", "Measured on ScFeO3 (R3c): ordered moment 3.71 μB (for Fe, 5 K, neutron powder diffraction)."], "ground_state": {"method": "r²SCAN+U", "program": "dft", "energy_above_hull_meV_per_atom": 49, "magnetic_order": "antiferromagnetic"}, "notes_on_the_results": {"notes": ["In the calculated order, spins are opposed in all of the Fe–Fe pairs at 3.69 Å and in all at 3.80 Å. The real crystal's pattern can be another.", "It is an altermagnet, of d-wave type. No translation or inversion takes one spin's atoms to the other's, but a twofold screw rotation does. So the two spins' bands are split, with a sign that changes across two surfaces through Γ. Of the orders that were searched, the best that isn't an altermagnet lies 20 meV per Fe higher. That compares the best order of each sort on the structure and k-points of the search's rougher runs, and so leaves out what each gains by relaxing. An order that alternates from cell to cell is no altermagnet. For each of the 7 distinct ways to double the cell, the one that is most like this order was also run, with no atom moved from this order's own relaxed structure. The lowest of those, which alternates across the (010) planes, lies 21 meV per Fe higher. The energy that is given for the best other order counts the lowest of the doubled cells too.", "The splittings leave out spin–orbit coupling, and are between each band and the same band of the other spin at its k-point. A mean splitting is over a mesh of 1,009 k-points that is skewed to keep off the planes where symmetry allows no splitting. The largest splitting found in the top 1 eV of the filled states is 0.21 eV, between −1.06 and −0.85 eV from the valence top, at a point near k = (0.01, 0.1, 0.38). Bands are paired in order of energy, which understates a splitting where they cross. Here k is in the reciprocal axes of the conventional cell."]}, "run_times": {"this_property": ["r²SCAN+U single point with band energies, 2 runs (20 atoms, 200 k-points, bands at 252 k-points, spin-polarised): 22 to 57 s each on 16 vCPUs.", "r²SCAN+U single point, 8 runs (spin-polarised): from 14 s (20 atoms, 128 k-points) to 41 s (40 atoms, 64 k-points) on 16 vCPUs, summing to 3.5 min.", "Together these used 77 vCPU-minutes."]}}